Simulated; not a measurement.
{"formula": "Sr2CdPuO6", "space_group": "P2_1/c", "property": "magnetic ground state among collinear orders", "method": {"name": "r²SCAN+U (U = 1 eV on Pu)", "program": "dft", "known_error": "Our tests don't give its error for the magnetic order of a compound of Np or Pu, and it can choose the wrong order, or give one to a crystal that really has none."}, "notes": ["The moments are spins alone, and a site's is that within a sphere whose radius is about 0.4 of its atom's shortest bond.", "A label such as O1 counts that element's sites, in the structure's order.", "The values with spin–orbit coupling rest on a further run, with no atom moved and the spins started along c. All the others leave it out. A small change in an actinide's spin doesn't show that the coupling matters little.", "The moments on plutonium are the spins alone, without the orbital moment, which opposes the spin and is usually as large or larger. The real moments on plutonium, and their order, may be quite different, or they may vanish."], "caution": "Some of these results are doubtful; see the notes after them.", "structure": {"cell": {"a": 5.879, "b": 6.023, "c": 10.202, "beta": 125.18}, "sites": [["Sr", "4e", 0.2376, 0.049, 0.7485], ["Cd", "2a", 0, 0, 0], ["Pu", "2d", 0.5, 0, 0.5], ["O", "4e", 0.1706, 0.188, 0.4553], ["O", "4e", 0.2561, 0.7183, 0.4454], ["O", "4e", 0.3605, 0.0367, 0.2635]], "relaxed_in": "r²SCAN+U (U = 1 eV on Pu)", "starting_structure": "a calculated one from the Alexandria database"}, "values": {"magnetic_order": "antiferromagnetic", "kind_of_order_is_decided_in_this_method": true, "net_moment_μB_per_formula_unit": 0.0, "site_moments_μB": {"Pu": [2.13, -2.13], "O1": [0.09, -0.09], "O2": [0.07, -0.07], "O3": [0.07, -0.07]}, "with_spin_orbit": {"sizes_of_spin_moments_μB": {"Pu": 0.03}}, "without_it_on_the_same_k_points": {"sizes_of_spin_moments_μB": {"Pu": 2.13}}, "list_of_orders": [{"order": "the ground state's order (spins opposed in all of the Pu–Pu pairs at 5.88 Å, half at 5.92 Å and none at 6.02 Å)", "energy_meV_per_magnetic_atom": -2.6}, {"order": "spins opposed in all of the Pu–Pu pairs at 5.88 Å, half at 5.92 Å and all at 6.02 Å", "energy_meV_per_magnetic_atom": -2.6}, {"order": "spins opposed in none of the Pu–Pu pairs at 5.88 Å, half at 5.92 Å and all at 6.02 Å", "energy_meV_per_magnetic_atom": -2.1}, {"order": "spins opposed in none of the Pu–Pu pairs at 5.88 Å, all at 5.92 Å and none at 6.02 Å", "energy_meV_per_magnetic_atom": -1.6}, {"order": "parallel spins", "energy_meV_per_magnetic_atom": 0}]}, "ground_state": {"method": "r²SCAN+U", "program": "dft", "energy_above_hull_meV_per_atom": 12}, "notes_on_the_results": {"notes": ["By their coarse meshes of k-points, the list's energies can be several meV off.", "Spins are opposed in all of the Pu–Pu pairs at 5.88 Å and in half at 5.92 Å. The spins form alternating (100) layers, 4.8 Å apart.", "This is the lowest state found from nine collinear starts. The list's distances and energies, per Pu, are from rougher runs with fewer k-points, on the structure relaxed from parallel spins. With the full k-points, and relaxed only where that promised a gain, this state lies 2.6 meV per Pu below parallel spins. Relaxing this order promised next to no gain, so its structure is the one to which the parallel start relaxed. The list leaves out further states, from −1.0 up.", "The electrons with a U may settle in several states, and this is the lowest that a search found in this cell.", "The ground state's band edges weren't searched for again with spin–orbit coupling, so its gap with that may be too wide.", "A run with spin–orbit coupling can settle in several states, so it was started both afresh and from the saved density of a run without the coupling. A further start, from very small moments on Pu, ended 50 meV per Pu atom below the lower of those, which had a gap of 1.14 eV. So that further start gives the values with the coupling. In the state that is given, Pu's spin density nearly cancels within the atom, so its moment may exist only without the coupling. These starts can't rule out a still lower state. Each run that read the density was on the DFT code, and its time includes a repeat of the run that saved it."]}}